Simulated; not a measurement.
{"formula": "Cu7AgAu4", "space_group": "C2/m", "property": "relaxed structure and formation energy", "method": {"name": "r²SCAN", "program": "dft", "known_error": "On alloys and other crystals with few anions or none in our tests, it missed measured formation enthalpies by 0.05 eV per atom and volumes by 1.5% on average. Its competing phases and elements may have used any of our builds. Put on one zero, their energies agreed within 0.13 meV per atom in nine of ten, but about one magnetic run in fifty ended in another state."}, "notes": ["A learned potential took the relaxation's first steps, and DFT finished it. No distortion of lower symmetry was looked for, except any that an order of spins or orbitals brings, so the crystal may be unstable against one.", "The values with spin–orbit coupling rest on a further run, with no atom moved. All the others leave it out.", "The hull is built from a list of measured and predicted phases of these elements, in the same method. Most of those were relaxed by a learned potential and then loosely by DFT, which in a few left the potential's cell as it was.", "In our tests the cohesive energies of 22 transition metals missed by 0.4 eV per atom on average, and a compound carries its elements' errors in proportion.", "The states at the Fermi level are averaged over about 0.1 eV.", "A label such as Cu1 counts that element's sites, in the structure's order.", "The formation energy is relative to fcc Cu, fcc Ag and fcc Au.", "Our list of phases has no other structure of this formula, so none was compared."], "values": {"formation_energy_eV_per_atom": 0.04, "energy_above_hull_meV_per_atom": 90, "cohesive_energy_eV_per_atom": 3.61, "band_gap_eV": 0.0, "states_at_fermi_level_per_eV_per_atom": 0.26, "unenhanced_sommerfeld_coefficient_mJ_per_K2_per_mol_of_atoms": 0.61, "density_g_per_cm3": 12.81, "volume_Å3_per_atom": 14.49, "magnetic_order": "none", "formation_energy_with_spin_orbit_eV_per_atom": 0.034, "band_gap_with_spin_orbit_eV": 0.0, "states_at_fermi_level_with_spin_orbit_per_eV_per_atom": 0.26, "dimensions_of_bonding": 3, "is_polar": false, "nearest_neighbours_Å": {"Cu–Cu": 2.47, "Cu–Au": 2.53, "Cu–Ag": 2.62}, "neighbours": {"Cu1": "4 Cu at 2.51 Å, 6 Au (2 at 2.59 and 4 at 2.94 Å) and 2 Ag at 2.69 Å", "Cu2": "5 Cu (1 at 2.50, 2 at 2.56 and 2 at 2.57 Å) and 6 Au at 2.62 to 2.98 Å", "Cu3": "6 Cu at 2.47 to 2.63 Å and 4 Au (1 at 2.53, 1 at 2.55 and 2 at 2.61 Å)", "Cu4": "3 Cu (1 at 2.47 and 2 at 2.51 Å), 2 Ag at 2.62 Å and 5 Au at 2.63 to 2.82 Å", "Ag": "6 Cu (4 at 2.62 and 2 at 2.69 Å) and 4 Au at 2.87 Å", "Au1": "9 Cu at 2.53 to 2.80 Å and 2 Au at 2.86 Å", "Au2": "9 Cu at 2.55 to 2.98 Å, 2 Au at 2.86 Å and 2 Ag at 2.87 Å"}, "shortest_distances_of_other_pairs_Å": {"Ag–Ag": 3.92}, "lowest_mixture_of_other_formulas": [{"formula": "Cu3Au", "space_group": "Pm-3m", "share_of_atoms": 0.667, "formation_energy_eV_per_atom": -0.041, "structure_is_from": "the Materials Project"}, {"formula": "Cu4AgAu5", "space_group": "P4/mmm", "share_of_atoms": 0.208, "formation_energy_eV_per_atom": -0.061, "structure_is_from": "Alexandria"}, {"formula": "AgAu", "space_group": "P4/mmm", "share_of_atoms": 0.125, "formation_energy_eV_per_atom": -0.079, "structure_is_by_analogy": true}], "energy_above_that_mixture_meV_per_atom": 90}, "structure": {"cell": {"a": 16.986, "b": 3.918, "c": 5.382, "beta": 103.94}, "sites": [["Cu", "2a", 0, 0, 0], ["Cu", "4i", 0.2325, 0, 0.8411], ["Cu", "4i", 0.2989, 0, 0.4738], ["Cu", "4i", 0.4412, 0, 0.7251], ["Ag", "2c", 0, 0, 0.5], ["Au", "4i", 0.1544, 0, 0.2048], ["Au", "4i", 0.3984, 0, 0.1862]], "relaxed_in": "r²SCAN", "before_relaxation": {"source": "a calculated one from the Alexandria database", "space_group": "C2/m", "cell": {"a": 17.243, "b": 3.925, "c": 5.507, "beta": 103.9}, "sites": [["Cu", "2a", 0, 0, 0], ["Cu", "4i", 0.2319, 0, 0.8396], ["Cu", "4i", 0.299, 0, 0.4746], ["Cu", "4i", 0.4411, 0, 0.7258], ["Ag", "2c", 0, 0, 0.5], ["Au", "4i", 0.1548, 0, 0.2024], ["Au", "4i", 0.3982, 0, 0.1868]]}}, "notes_on_the_results": {"notes": ["No lower state came from starting with parallel spins."]}, "run_times": {"relaxation_and_ground_state": ["The learned potential PET-MAD, first guess at the structure, which DFT may not use (12 atoms): 14 s on 4 vCPUs (AMD EPYC).", "r²SCAN single point, 2 runs (12 atoms): 23 s (200 k-points, light settings) and 24 s (64 k-points, spin-polarised) on 4 vCPUs (Intel Xeon).", "r²SCAN single point, 3 runs (12 atoms): from 20 s (200 k-points, spin-polarised, light settings) to 48 s (560 k-points) on 16 vCPUs (Intel Xeon), summing to 1.8 min.", "r²SCAN relaxation, 2 runs (12 atoms): 28 s (240 k-points, 5 steps) and 39 s (560 k-points, 4 steps) on 16 vCPUs (Intel Xeon).", "r²SCAN single point with band energies (12 atoms, 240 k-points, bands at 372 k-points): 51 s on 16 vCPUs (Intel Xeon).", "r²SCAN single point with density of states (12 atoms, 120 k-points, 960-point k-mesh for the density of states): 35 s on 16 vCPUs (Intel Xeon).", "r²SCAN+SOC single point with density of states (12 atoms, 120 k-points, 960-point k-mesh for the density of states): 81 s on 16 vCPUs (Intel Xeon).", "Together these used 94 vCPU-minutes."]}}